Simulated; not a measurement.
{"formula": "Ca2CuP2", "space_group": "C2/m", "property": "plasma frequency and Fermi velocity", "method": {"name": "r²SCAN", "program": "The DFT code and BoltzTraP2 26.3.1", "known_error": "In our tests on 28 metals, its plasma frequencies missed the measured ones by 13% in the median and were mostly too high, most of all in the magnets Fe and FeSn, at 1.7 and 2.6 times the measured."}, "notes": ["BoltzTraP2 interpolated the bands from 793 irreducible k-points. The sums over the Fermi surface are at 300 K, without spin–orbit coupling. The plasma frequency is Drude's, unscreened. All electrons are taken to have one mean free path λ, which isn't calculated. Correlations that make electrons heavier are left out."], "caution": "Some of these results are doubtful; see the notes after them.", "structure": {"cell": {"a": 10.676, "b": 3.998, "c": 10.08, "beta": 110.46}, "sites": [["Ca", "4i", 0.0903, 0, 0.4086], ["Ca", "4i", 0.3014, 0, 0.8518], ["Cu", "4i", 0.4245, 0, 0.1761], ["P", "4i", 0.0436, 0, 0.913], ["P", "4i", 0.3417, 0, 0.3561]], "relaxed_in": "r²SCAN", "starting_structure": "a calculated one from the Alexandria database"}, "values": {"plasma_frequency_eV": 0.78, "rms_fermi_velocity_1e5_m_per_s": 2.45, "resistivity_times_mean_free_path_1e-16_ohm_m2": 247, "lowest_plasma_frequency_eV": 0.56, "highest_plasma_frequency_eV": 1.05, "resistivity_times_mean_free_path_along_best_axis_1e-16_ohm_m2": 170, "resistivity_times_mean_free_path_along_worst_axis_1e-16_ohm_m2": 408}, "ground_state": {"method": "r²SCAN", "program": "dft", "energy_above_hull_meV_per_atom": 75, "magnetic_order": "none"}, "notes_on_the_results": {"notes": ["The plasma frequency is 1.05 eV along b, 0.64 at 8° from [10−1] and 0.56 at 11° from [101], with a root mean square of 0.78. On their own k-mesh, these sums have 0.078 states per eV and atom at the Fermi level.", "The resistivity times λ is 170 × 10⁻¹⁶ Ω m² along b, 264 along a and 408 normal to the ab plane, with a harmonic mean of 247.", "In this method it has few carriers, whose number rests on a slight overlap of the bands, so these figures are only rough."]}, "run_times": {"this_property": ["r²SCAN single point with band energies, 5 runs (10 atoms, 240 k-points): from 12 s (bands at 111 k-points) to 19 s (bands at 320 k-points) on 16 vCPUs (AMD EPYC), summing to 78 s.", "BoltzTraP2, band interpolation and Boltzmann transport, 3 runs (10 atoms, 3 bands): from 3 s (111 irreducible k-points) to 4 s (793 irreducible k-points) on 4 vCPUs (AMD EPYC), summing to 10 s.", "Together these used 21 vCPU-minutes."]}}